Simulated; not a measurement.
{"formula": "C12H14Br2N2PdS", "space_group": "P-1", "property": "electric field gradients and quadrupole couplings", "method": {"name": "r²SCAN+rVV10", "program": "dft", "known_error": "In our tests on 74 crystals, 83 quadrupole couplings of various elements lay typically 10% from the measured ones, and within 25% four times in five, though small ones can be far off."}, "notes": ["The gradients are for atoms at rest. Vzz is the tensor's principal value of largest size. A coupling is the size of eQVzz/h, for the isotope's tabulated quadrupole moment Q (Stone, IAEA, INDC(NDS)-0833, 2021). A site's number counts its element's sites in the structure's order.", "Our tests had no ²H, and no ¹⁴N in a molecule. Where water or a CH₃, NH₃ or NH₄ group turns, a measured coupling is an average, and can be far smaller.", "The remaining notes are on the crystal's structure and ground state.", "In a crystal of molecules, the gap in r²SCAN+rVV10 was typically 35 to 45% narrower than by G₀W₀ in our tests."], "structure": {"cell": {"a": 8.357, "b": 9.579, "c": 9.785, "alpha": 106.86, "beta": 104.1, "gamma": 102.15}, "sites": [["N", "2i", 0.0951, 0.3482, 0.3318], ["N", "2i", 0.3264, 0.5401, 0.4333], ["H", "2i", 0.0312, 0.8881, 0.782], ["H", "2i", 0.066, 0.7707, 0.8888], ["H", "2i", 0.049, 0.3371, 0.5369], ["H", "2i", 0.0683, 0.8932, 0.1968], ["H", "2i", 0.0952, 0.0891, 0.4386], ["H", "2i", 0.1677, 0.7708, 0.748], ["H", "2i", 0.2721, 0.0899, 0.6797], ["H", "2i", 0.3477, 0.5845, 0.6672], ["H", "2i", 0.3705, 0.8777, 0.091], ["H", "2i", 0.365, 0.7012, 0.9573], ["H", "2i", 0.4432, 0.9052, 0.6796], ["H", "2i", 0.4488, 0.2774, 0.4442], ["H", "2i", 0.5071, 0.7658, 0.144], ["H", "2i", 0.5047, 0.6541, 0.3566], ["Pd", "2i", 0.2416, 0.4222, 0.1011], ["C", "2i", 0.0517, 0.7786, 0.7781], ["C", "2i", 0.1295, 0.3943, 0.4863], ["C", "2i", 0.1522, 0.8982, 0.3031], ["C", "2i", 0.1667, 0.0071, 0.4384], ["C", "2i", 0.2164, 0.4378, 0.2988], ["C", "2i", 0.2429, 0.7916, 0.3033], ["C", "2i", 0.2676, 0.008, 0.5745], ["C", "2i", 0.2747, 0.5162, 0.5506], ["C", "2i", 0.3519, 0.7959, 0.4393], ["C", "2i", 0.3606, 0.9037, 0.5742], ["C", "2i", 0.3825, 0.7632, 0.0747], ["C", "2i", 0.4487, 0.6812, 0.4471], ["S", "2i", 0.2072, 0.6585, 0.119], ["Br", "2i", 0.2514, 0.3893, 0.8399], ["Br", "2i", 0.2855, 0.17, 0.0834]], "relaxed_in": "r²SCAN+rVV10", "starting_structure": "a measured one from the Crystallography Open Database"}, "values": {"sites": {"N1": {"Vzz_1e21_V_per_m2": -5.06, "asymmetry": 0.07, "isotope": "14N", "quadrupole_coupling_size_MHz": 2.5, "highest_NQR_line_MHz": 1.92}, "N2": {"Vzz_1e21_V_per_m2": -5.29, "asymmetry": 0.13, "isotope": "14N", "quadrupole_coupling_size_MHz": 2.61, "highest_NQR_line_MHz": 2.05}, "H1": {"Vzz_1e21_V_per_m2": 2.78, "asymmetry": 0.07, "isotope": "2H", "quadrupole_coupling_size_MHz": 0.192, "highest_NQR_line_MHz": 0.148}, "H2": {"Vzz_1e21_V_per_m2": 2.77, "asymmetry": 0.08, "isotope": "2H", "quadrupole_coupling_size_MHz": 0.191, "highest_NQR_line_MHz": 0.147}, "H3": {"Vzz_1e21_V_per_m2": 2.92, "asymmetry": 0.09, "isotope": "2H", "quadrupole_coupling_size_MHz": 0.202, "highest_NQR_line_MHz": 0.156}, "H4": {"Vzz_1e21_V_per_m2": 2.79, "asymmetry": 0.09, "isotope": "2H", "quadrupole_coupling_size_MHz": 0.193, "highest_NQR_line_MHz": 0.149}, "H5": {"Vzz_1e21_V_per_m2": 2.93, "asymmetry": 0.06, "isotope": "2H", "quadrupole_coupling_size_MHz": 0.203, "highest_NQR_line_MHz": 0.155}, "H6": {"Vzz_1e21_V_per_m2": 2.77, "asymmetry": 0.08, "isotope": "2H", "quadrupole_coupling_size_MHz": 0.191, "highest_NQR_line_MHz": 0.147}, "H7": {"Vzz_1e21_V_per_m2": 2.78, "asymmetry": 0.05, "isotope": "2H", "quadrupole_coupling_size_MHz": 0.192, "highest_NQR_line_MHz": 0.146}, "H8": {"Vzz_1e21_V_per_m2": 2.9, "asymmetry": 0.09, "isotope": "2H", "quadrupole_coupling_size_MHz": 0.201, "highest_NQR_line_MHz": 0.155}, "H9": {"Vzz_1e21_V_per_m2": 2.75, "asymmetry": 0.04, "isotope": "2H", "quadrupole_coupling_size_MHz": 0.19, "highest_NQR_line_MHz": 0.145}, "H10": {"Vzz_1e21_V_per_m2": 2.81, "asymmetry": 0.03, "isotope": "2H", "quadrupole_coupling_size_MHz": 0.194, "highest_NQR_line_MHz": 0.147}, "H11": {"Vzz_1e21_V_per_m2": 2.79, "asymmetry": 0.07, "isotope": "2H", "quadrupole_coupling_size_MHz": 0.193, "highest_NQR_line_MHz": 0.148}, "H12": {"Vzz_1e21_V_per_m2": 2.63, "asymmetry": 0.05, "isotope": "2H", "quadrupole_coupling_size_MHz": 0.182, "highest_NQR_line_MHz": 0.139}, "H13": {"Vzz_1e21_V_per_m2": 2.79, "asymmetry": 0.05, "isotope": "2H", "quadrupole_coupling_size_MHz": 0.193, "highest_NQR_line_MHz": 0.147}, "H14": {"Vzz_1e21_V_per_m2": 2.63, "asymmetry": 0.06, "isotope": "2H", "quadrupole_coupling_size_MHz": 0.182, "highest_NQR_line_MHz": 0.139}, "Pd": {"Vzz_1e21_V_per_m2": null}, "C1": {"Vzz_1e21_V_per_m2": 3.77, "asymmetry": 0.09}, "C2": {"Vzz_1e21_V_per_m2": -2.37, "asymmetry": 0.5}, "C3": {"Vzz_1e21_V_per_m2": 3.18, "asymmetry": 0.19}, "C4": {"Vzz_1e21_V_per_m2": 2.95, "asymmetry": 0.12}, "C5": {"Vzz_1e21_V_per_m2": -2.87, "asymmetry": 0.33}, "C6": {"Vzz_1e21_V_per_m2": -2.42, "asymmetry": 0.35}, "C7": {"Vzz_1e21_V_per_m2": 3.35, "asymmetry": 0.01}, "C8": {"Vzz_1e21_V_per_m2": -2.33, "asymmetry": 0.64}, "C9": {"Vzz_1e21_V_per_m2": 2.39, "asymmetry": 0.41}, "C10": {"Vzz_1e21_V_per_m2": 2.79, "asymmetry": 0.21}, "C11": {"Vzz_1e21_V_per_m2": 3.44, "asymmetry": 0.13}, "C12": {"Vzz_1e21_V_per_m2": 3.55, "asymmetry": 0.42}, "S": {"Vzz_1e21_V_per_m2": -19.4, "asymmetry": 0.57, "isotope": "33S", "quadrupole_coupling_size_MHz": 32.6, "highest_NQR_line_MHz": 17.2}, "Br1": {"Vzz_1e21_V_per_m2": 29.5, "asymmetry": 0.15, "Vzz_axis": "towards a neighbouring Pd", "isotope": "79Br", "quadrupole_coupling_size_MHz": 220, "highest_NQR_line_MHz": 110}, "Br2": {"Vzz_1e21_V_per_m2": 38.5, "asymmetry": 0.18, "Vzz_axis": "towards a neighbouring Pd", "isotope": "79Br", "quadrupole_coupling_size_MHz": 287, "highest_NQR_line_MHz": 144}}}, "ground_state": {"method": "r²SCAN+rVV10", "program": "dft", "energy_above_hull_meV_per_atom": 229, "magnetic_order": "none"}, "notes_on_the_results": {"notes": ["In 10²¹ V/m², Vzz comes out as −9.04 (asymmetry 0.53) at Pd. That isn't given as a value, since it's what is left of large parts that cancel, on which our codes have disagreed.", "By Löwdin's projections, Br1's p orbital along the axis of Vzz holds 1.69 electrons, and the two across it 1.94 each on average; Br2's p orbital along the axis of Vzz holds 1.62 electrons, and the two across it 1.96 each on average. These counts move charge from anions to cations, so they compare only between sites with like neighbours, and to about 0.03 electron. In our tests such counts followed large changes of a gradient, but not always those of about 10%."]}, "run_times": {"this_property": ["r²SCAN+rVV10 single point with electric field gradients (64 atoms, 80 k-points): 21 s on 16 vCPUs (AMD EPYC).", "r²SCAN+rVV10 single point (64 atoms, 80 k-points): 51 s on 16 vCPUs (AMD EPYC).", "Together these used 19 vCPU-minutes."]}}